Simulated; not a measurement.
{"formula": "TlHP2O6", "space_group": "P-1", "property": "refractive index and optical absorption", "method": {"name": "r²SCAN by independent particles, moved to HSE06's gap, without excitons, local fields, phonons or spin–orbit coupling", "program": "dft", "known_error": "In our tests on 54 crystals with direct gaps over 1.2 eV, it missed the refractive index measured below the gap by 3% on average, while Abbe numbers were about a quarter too high, and absorption near the edge was often only half the measured."}, "notes": ["Local fields would lower the index and the absorption most for light polarised perpendicular to its layers. In our tests on four layered semiconductors, that index less the one within the layers was 0.2 to 0.6 too high, so a large birefringence may be half the real one, and a small one many times too small or of the wrong sign. If p, d or f levels of Tl form a band edge, spin–orbit coupling mixes them, which can brighten a weak or forbidden transition, though not one that parity forbids, and can shrink the spread between polarisations.", "The onsets share the error of HSE06's gap. In our tests on 56 compounds of Tl, Pb or Bi, HSE06 without spin–orbit coupling missed the measured gap by 0.5 eV on average, and was usually too wide.", "Coordinates of k are in the reciprocal axes of the conventional cell.", "The remaining notes are on the crystal's structure and ground state.", "The gap in r²SCAN is typically 20 to 30% too narrow, by our tests.", "With spin–orbit coupling a gap in r²SCAN is usually too narrow, so it needn't be nearer the real one than the gap without."], "caution": "Some of these results are doubtful; see the notes after them.", "structure": {"cell": {"a": 4.604, "b": 7.179, "c": 10.323, "alpha": 105.5, "beta": 112.65, "gamma": 89.67}, "sites": [["Tl", "2i", 0.1689, 0.1976, 0.4181], ["H", "2i", 0.1628, 0.7125, 0.8987], ["P", "2i", 0.0415, 0.6656, 0.2387], ["P", "2i", 0.5475, 0.164, 0.865], ["O", "2i", 0.0435, 0.5394, 0.7732], ["O", "2i", 0.245, 0.2593, 0.8797], ["O", "2i", 0.1495, 0.8117, 0.3853], ["O", "2i", 0.473, -0.0212, 0.7485], ["O", "2i", 0.2976, 0.6637, 0.168], ["O", "2i", 0.2401, 0.8428, 0.9809]], "relaxed_in": "r²SCAN", "starting_structure": "a guess, made by putting other elements into another crystal's structure, and relaxing or resizing it with learned potentials"}, "values": {"refractive_index_at_long_wavelengths": 1.65, "electronic_permittivity": 2.72, "refractive_index_at_589_nm": 1.67, "refractive_index_at_589_nm_by_polarisation": {"at 4° from a": 1.65, "at 31° from c": 1.65, "at 41° from b": 1.72}, "birefringence_at_long_wavelengths": 0.066, "birefringence_at_589_nm": 0.07, "abbe_number": 44, "onset_of_direct_absorption_at_1_per_μm_eV": 5.9, "onset_above_band_gap_eV": 0.32, "onset_of_direct_absorption_at_10_per_μm_eV": 6.24, "direct_absorption_at_589_nm_per_μm": 0, "efficiency_of_an_ideal_solar_cell_0.5_μm_thick_by_direct_absorption_percent": 0.0}, "ground_state": {"method": "r²SCAN", "program": "dft", "energy_above_hull_meV_per_atom": 0, "magnetic_order": "none"}, "notes_on_the_results": {"notes": ["Every transition is moved up by 0.79 eV, which makes the least direct gap 5.88 eV, as in HSE06. The band gap in HSE06 is 5.58 eV, and without phonons nothing is absorbed between the two.", "The transition across r²SCAN's least direct gap, at a point near k = (0, 0.2, −0.5), is weak: its Kane energy 2|p|²/m is 0.82 eV, as a mean over polarisations. The first transition at that point whose mean Kane energy is 1 eV or more lies 0.91 eV higher.", "Some polarisation reaches 1 per μm at 5.88 eV, and at 6.34 eV all of them do, a spread of 0.46 eV. The first polarisation lies nearly perpendicular to the ac plane and the last at 22° from c, 89° apart.", "Up to 13 eV, the mean ε₂, smoothed by 0.1 eV, has peaks of 2.5 at 6.6 eV, 2.3 at 7.5 eV, 2.1 at 8.7 eV and 2.8 at 11.5 eV.", "Spin–orbit coupling, which is left out, narrows the least direct gap by 0.19 eV, and may move the onsets by as much.", "The remaining notes are on the crystal's structure and ground state.", "The crystal's relaxation moved far from the starting structure."]}, "run_times": {"this_property": ["HSE06 single point with band energies (20 atoms, 24 k-points, bands at 8 k-points): 15 s on 16 vCPUs (AMD EPYC).", "r²SCAN single point with independent-particle optics (20 atoms, 60 k-points, 30-point k-mesh for the optics, 124 bands, k·p interpolation between the k-points): 14 s on 16 vCPUs (AMD EPYC).", "r²SCAN single point with independent-particle optics (20 atoms, 60 k-points, 1 k-point for the optics, 40 empty bands): 15 s on 16 vCPUs (Intel Xeon).", "Together these used 12 vCPU-minutes."]}}